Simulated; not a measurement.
{"material": "amorphous Ta₀.₇Si₀.₃O₂.₃₅ on 4H-SiC", "family": "amorphous insulators on GaN and silicon carbide", "design": {"channel": "4H-SiC", "host": "Ta", "guest": "Si", "share": 0.3, "nitrogen": 0}, "what": "one cell of amorphous Ta₀.₇Si₀.₃O₂.₃₅", "formula": "Ta22O73Si9", "method": "Quenched from the melt with the learned potential PET-MAD, which also gave the vibrations, and relaxed with its cell in r²SCAN (our DFT code). The gap with vibrations is from one snapshot, so its difference from the gap at rest is noisy. A gap is at Γ. It passes over one filled level for every 20 anions, and up to as many empty ones that are spread over fewer than ten atoms. The optical permittivity is from r²SCAN in VASP.", "check_against_measurements": {"summary": "Barriers for holes were compared with 18 photoemission values from three groups, mostly of simple oxides on GaN. A change of insulator within one group's values was 0.63 eV off, against 1.03 eV for predicting no change, but among the metal oxides alone it was hardly better than predicting no change. Barriers for electrons failed the same check (1.6 eV off, no better than no change), and oxynitrides, the interface's own dipole and the other properties are unchecked.", "properties": {"barrier for holes": {"bar": "missed, with an error in a change of 0.63 eV, where 0.5 was allowed and predicting no change gives 1.03", "least_change_taken_as_resolved": "0.65 eV"}}, "failed": {"barrier for electrons": "an error in a change of 1.63 eV, against a bar of 0.50 and 1.60 for predicting no change"}}, "known_limit": "Against 12 measured cases on GaN and SiC, ten of this method's conduction edges were within about 0.8 eV, as often high as low. MgO's was about 3 eV too low, and that of an oxide of Al and Ti 1.5 eV too high. So a change in the barrier for electrons between insulators was no better than predicting none.", "caveats": ["By our own rule, a cell is partly crystallised if its cations' strongest Bragg peak is over half a perfect crystal's. Glassy ones have 0.15 to 0.4 of it, and some lie between.", "The hybrid's gaps of these glasses can miss those of real films by about 2 eV either way. Silica's is 9.9 eV against a measured 8.9 (Afanas'ev and Stesmans, 2000), and MgO's barriers on GaN are 2.3 eV for holes and 0.1 for electrons, against a measured 1.2 and 2.8 (Supardan and colleagues, 2019)."], "quench_ps": 14.1, "partly_crystallised": false, "density_g_cm3": 5.551, "optical_permittivity_zz": 3.449, "gap_ev": {"r2scan": 4.06, "hse06": 5.158, "dielectric_dependent_pbe0": 6.308, "dielectric_dependent_pbe0_with_vibrations": 6.01}, "cations": {"Si": {"anions_around": 4.0, "median_bond_angstrom": 1.626}, "Ta": {"anions_around": 5.227, "median_bond_angstrom": 1.928}}, "largest_force_left_ev_angstrom": 0.03, "structure_from_learned_potential": {"lattice_angstrom": [[11.697, 0.0, 0.0], [0.0, 11.697, 0.0], [0.0, 0.0, 11.697]], "sites_fractional": [["O", 0.3954, 0.742, 0.5174], ["Si", 0.7287, 0.058, 0.2226], ["Ta", 0.4346, 0.9888, 0.6562], ["O", 0.2275, 0.7032, 0.6259], ["Si", 0.5934, 0.9172, 0.0512], ["O", 0.7983, 0.691, 0.812], ["O", 0.9161, 0.5272, 0.6343], ["Si", 0.2262, 0.8799, 0.0951], ["O", 0.2724, 0.9232, 0.5544], ["O", 0.0169, 0.5831, 0.4216], ["Ta", 0.1219, 0.0291, 0.5255], ["O", 0.3431, 0.1908, 0.8893], ["O", 0.1416, 0.0634, 0.877], ["O", 0.67, 0.5159, 0.7254], ["O", 0.8595, 0.0801, 0.2631], ["Ta", 0.3569, 0.6874, 0.7251], ["O", 0.0784, 0.2132, 0.2858], ["O", 0.0879, 0.2786, 0.8216], ["Ta", 0.932, 0.2073, 0.3469], ["O", 0.9969, 0.6408, 0.9338], ["O", 0.693, 0.1769, 0.1551], ["Ta", 0.9225, 0.2828, 0.8452], ["O", 0.9312, 0.4457, 0.8429], ["O", 0.5174, 0.2496, 0.4306], ["O", 0.6784, 0.1324, 0.6056], ["O", 0.649, 0.0429, 0.3373], ["O", 0.1511, 0.1277, 0.6404], ["O", 0.4105, 0.1246, 0.5729], ["O", 0.2177, 0.2513, 0.1138], ["O", 0.3384, 0.4304, 0.0126], ["Ta", 0.928, 0.5972, 0.7862], ["Ta", 0.5038, 0.1549, 0.9152], ["Ta", 0.9822, 0.7141, 0.0772], ["O", 0.5985, 0.6456, 0.2138], ["O", 0.4601, 0.5877, 0.6679], ["O", 0.5128, 0.0207, 0.0053], ["O", 0.1063, 0.8192, 0.0636], ["Ta", 0.0779, 0.6844, 0.3168], ["O", 0.5148, 0.3822, 0.6143], ["Ta", 0.4402, 0.7219, 0.2111], ["O", 0.7313, 0.4601, 0.5204], ["O", 0.2075, 0.0687, 0.3934], ["O", 0.8443, 0.6195, 0.1187], ["O", 0.199, 0.0021, 0.156], ["O", 0.877, 0.8274, 0.0157], ["Ta", 0.2151, 0.1878, 0.7868], ["Si", 0.4021, 0.5462, 0.97], ["O", 0.7651, 0.2355, 0.4037], ["O", 0.6941, 0.4196, 0.1948], ["Ta", 0.6419, 0.1579, 0.4515], ["Si", 0.4061, 0.4841, 0.357], ["O", 0.3669, 0.1845, 0.2478], ["Ta", 0.8021, 0.8413, 0.8735], ["O", 0.7266, 0.4012, 0.9784], ["O", 0.509, 0.8006, 0.3445], ["Ta", 0.7338, 0.1189, 0.7612], ["O", 0.8889, 0.311, 0.2148], ["O", 0.7673, 0.3013, 0.7772], ["Ta", 0.3665, 0.312, 0.124], ["O", 0.4173, 0.409, 0.2405], ["O", 0.3327, 0.4005, 0.4475], ["O", 0.5287, 0.0598, 0.7647], ["O", 0.8079, 0.579, 0.3604], ["O", 0.8915, 0.2484, 0.9947], ["Ta", 0.4022, 0.2957, 0.5533], ["Ta", 0.8868, 0.4902, 0.4815], ["O", 0.3067, 0.0184, 0.7635], ["O", 0.0272, 0.6978, 0.7102], ["Si", 0.2249, 0.9549, 0.8592], ["O", 0.525, 0.51, 0.9155], ["O", 0.8956, 0.1367, 0.7697], ["Ta", 0.5953, 0.533, 0.5719], ["Si", 0.2646, 0.7882, 0.5195], ["O", 0.9476, 0.8796, 0.8041], ["Si", 0.0493, 0.8341, 0.7248], ["Ta", 0.2167, 0.1359, 0.2398], ["Ta", 0.6374, 0.4142, 0.8445], ["O", 0.51, 0.8348, 0.1182], ["O", 0.4215, 0.8303, 0.7369], ["O", 0.1859, 0.7714, 0.4075], ["O", 0.5409, 0.2916, 0.8213], ["Ta", 0.7749, 0.3038, 0.1069], ["O", 0.2979, 0.2885, 0.6784], ["O", 0.7485, 0.96, 0.7713], ["Ta", 0.7334, 0.5708, 0.2215], ["O", 0.3318, 0.6174, 0.8693], ["O", 0.9884, 0.0993, 0.4634], ["O", 0.5248, 0.5067, 0.4246], ["O", 0.0523, 0.8982, 0.6012], ["Si", 0.5218, 0.7892, 0.4796], ["O", 0.6985, 0.9582, 0.1346], ["O", 0.4948, 0.2505, 0.0494], ["O", 0.9455, 0.3481, 0.4461], ["O", 0.1686, 0.8461, 0.7957], ["O", 0.2959, 0.8024, 0.1845], ["O", 0.6758, 0.1412, 0.9088], ["O", 0.612, 0.6936, 0.5291], ["O", 0.0923, 0.6147, 0.1749], ["O", 0.2878, 0.9092, 0.9732], ["O", 0.6563, 0.8525, 0.9463], ["O", 0.3601, 0.6071, 0.314], ["O", 0.9694, 0.7762, 0.257], ["O", 0.5336, 0.9128, 0.5462], ["O", 0.4155, 0.6272, 0.0791]]}, "structure_after_r2scan": {"lattice_angstrom": [[11.762, 0.035, -0.178], [0.035, 11.777, 0.142], [-0.178, 0.142, 11.669]], "sites_fractional": [["O", 0.3946, 0.7411, 0.5207], ["Si", 0.7287, 0.0625, 0.224], ["Ta", 0.4354, 0.9881, 0.6577], ["O", 0.2298, 0.7037, 0.6294], ["Si", 0.5992, 0.9146, 0.0527], ["O", 0.797, 0.694, 0.8077], ["O", 0.9145, 0.5331, 0.6327], ["Si", 0.2239, 0.8822, 0.0943], ["O", 0.2729, 0.9212, 0.5556], ["O", 0.0196, 0.577, 0.4223], ["Ta", 0.1218, 0.0242, 0.5234], ["O", 0.3416, 0.1885, 0.8845], ["O", 0.1423, 0.0627, 0.8678], ["O", 0.6731, 0.5151, 0.7261], ["O", 0.8593, 0.0848, 0.2668], ["Ta", 0.3648, 0.6848, 0.7237], ["O", 0.0756, 0.2144, 0.2866], ["O", 0.0869, 0.2786, 0.8142], ["Ta", 0.9314, 0.2101, 0.3516], ["O", 0.9938, 0.6389, 0.9367], ["O", 0.6952, 0.1813, 0.1522], ["Ta", 0.9231, 0.2852, 0.8469], ["O", 0.9317, 0.4467, 0.8402], ["O", 0.5186, 0.2519, 0.4308], ["O", 0.6798, 0.1332, 0.6069], ["O", 0.6493, 0.048, 0.3367], ["O", 0.1541, 0.125, 0.6342], ["O", 0.41, 0.1226, 0.569], ["O", 0.2146, 0.2511, 0.1078], ["O", 0.3418, 0.4305, 0.0116], ["Ta", 0.9253, 0.5999, 0.7862], ["Ta", 0.5023, 0.1545, 0.9167], ["Ta", 0.9829, 0.7127, 0.0778], ["O", 0.5974, 0.6441, 0.2213], ["O", 0.4644, 0.583, 0.6683], ["O", 0.5166, 0.0165, 0.0026], ["O", 0.1069, 0.8169, 0.0653], ["Ta", 0.0818, 0.678, 0.3186], ["O", 0.5177, 0.38, 0.6144], ["Ta", 0.4414, 0.7225, 0.2106], ["O", 0.7322, 0.462, 0.5204], ["O", 0.1978, 0.0574, 0.3866], ["O", 0.8401, 0.6275, 0.1154], ["O", 0.1953, 0.0039, 0.1507], ["O", 0.8842, 0.8339, 0.014], ["Ta", 0.2125, 0.1884, 0.7805], ["Si", 0.4053, 0.5466, 0.9717], ["O", 0.7654, 0.2372, 0.4033], ["O", 0.6953, 0.4227, 0.187], ["Ta", 0.6432, 0.1602, 0.4509], ["Si", 0.4047, 0.4831, 0.3538], ["O", 0.3551, 0.1874, 0.2574], ["Ta", 0.8035, 0.8418, 0.8731], ["O", 0.7317, 0.406, 0.9755], ["O", 0.5041, 0.7998, 0.3467], ["Ta", 0.7315, 0.1254, 0.7664], ["O", 0.8899, 0.3184, 0.2186], ["O", 0.7649, 0.3021, 0.7801], ["Ta", 0.3629, 0.31, 0.1252], ["O", 0.4166, 0.4081, 0.2395], ["O", 0.333, 0.4009, 0.4448], ["O", 0.5277, 0.0636, 0.7651], ["O", 0.8113, 0.5742, 0.3559], ["O", 0.8959, 0.2533, 0.9983], ["Ta", 0.4044, 0.2946, 0.552], ["Ta", 0.888, 0.4883, 0.4827], ["O", 0.3097, 0.0142, 0.7624], ["O", 0.0278, 0.6963, 0.7127], ["Si", 0.2252, 0.9544, 0.8551], ["O", 0.5276, 0.5119, 0.9193], ["O", 0.8928, 0.1388, 0.7782], ["Ta", 0.5963, 0.5312, 0.5702], ["Si", 0.2644, 0.7879, 0.5215], ["O", 0.9435, 0.8777, 0.7955], ["Si", 0.0468, 0.8322, 0.7231], ["Ta", 0.2086, 0.1356, 0.2365], ["Ta", 0.6348, 0.4166, 0.8459], ["O", 0.5163, 0.8323, 0.1194], ["O", 0.4275, 0.8268, 0.7382], ["O", 0.1854, 0.7706, 0.4086], ["O", 0.5375, 0.2945, 0.8268], ["Ta", 0.779, 0.3067, 0.1066], ["O", 0.299, 0.2855, 0.6721], ["O", 0.7453, 0.9665, 0.7806], ["Ta", 0.7331, 0.5718, 0.2169], ["O", 0.3347, 0.6167, 0.8679], ["O", 0.9872, 0.0996, 0.4656], ["O", 0.523, 0.5066, 0.4237], ["O", 0.0513, 0.894, 0.5966], ["Si", 0.5192, 0.789, 0.4829], ["O", 0.7006, 0.9614, 0.1385], ["O", 0.4853, 0.2401, 0.0552], ["O", 0.9463, 0.3456, 0.453], ["O", 0.1657, 0.8474, 0.7952], ["O", 0.2999, 0.8064, 0.1842], ["O", 0.6734, 0.145, 0.913], ["O", 0.6108, 0.6923, 0.5311], ["O", 0.0917, 0.6115, 0.1757], ["O", 0.2856, 0.91, 0.9738], ["O", 0.6621, 0.8481, 0.9524], ["O", 0.3569, 0.6062, 0.3105], ["O", 0.9715, 0.7692, 0.257], ["O", 0.5309, 0.9109, 0.5482], ["O", 0.4169, 0.6277, 0.0793]]}, "run_times": ["r²SCAN and HSE06 on the channel's crystal in our DFT code (8 atoms): 8 s on 16 vCPUs (Intel Xeon).", "melt, quench and vibrations of the glass with PET-MAD, 6 runs (104 atoms): 1,249 to 1,874 s each on 4 vCPUs (AMD EPYC, Intel Xeon).", "r²SCAN relaxation of the glass in our DFT code, 6 runs (104 atoms): 142 to 403 s each on 16 vCPUs (AMD EPYC, Intel Xeon).", "levels of the glass in our DFT code, once with HSE06 and twice with dielectric-dependent PBE0, 6 runs (104 atoms): 232 to 567 s each on 16 vCPUs (AMD EPYC, Intel Xeon).", "melt and quench of the insulator on the channel with PET-MAD, 10 runs (277 atoms): 1,370 to 3,305 s each on 16 vCPUs (AMD EPYC).", "r²SCAN relaxation of the stack in our DFT code, 10 runs (373 atoms): 238 to 424 s each on 16 vCPUs (AMD EPYC, Intel Xeon)."]}